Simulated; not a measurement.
{"step": "SiF2CH3* → SiFCH3* + F*", "face": "NiSi₂(111)", "about": "Part of a network of reactions for the thermal atomic layer deposition of NiSi2 on itself. The slab was cut from the crystal at rev-vdW-DF2's lattice (a = 5.437 Å), and is 10.9 Å thick, with its lowest 50% of atoms held and Si outermost. In rev-vdW-DF2 it had the lowest surface energy of 18 endings of 9 low-index faces that aren't polar, each in its smallest cell, at chemical potentials midway between those of the film's equilibria with its two neighbouring solids. In rev-vdW-DF2's tests of this slab with Cl, CO and an adatom, a finer k-mesh than the energies' moved an energy of adsorption by up to 0.02 eV (2.5%), a wider cell (where the site was the same) by 0.009 eV (1.1%), and more held layers by 0.01 eV (1.2%), where the percentages are of those energies' mean size.", "method": "Plane-wave PAW DFT in our DFT code. rev-vdW-DF2 made the structures and vibrations, from starts that learned potentials proposed, and r²SCAN+rVV10, optB88-vdW and RPBE are single points on those structures. optB88-vdW is close kin to rev-vdW-DF2, so their agreement shows little, and RPBE has no dispersion, so it binds large fragments too weakly. A star marks what is adsorbed. Each fragment is alone in its cell on a clean face, where a film that grows is crowded and rough. Energies are electronic, with no zero-point energy unless they say so. The slab is Ni36Si72, with its lowest 54 atoms held, in a cell of 1.15 nm² by 27.5 Å, with a dipole correction. Its k-mesh is 2×2 shifted for structures and 3×3 shifted for energies, which are extrapolated from a Gaussian smearing of 0.2 eV. Each energy had a search for lower electronic states. rev-vdW-DF2's also tested for a magnet, and the other methods have spin only where it found one. Wavenumbers are with the slab held still, so by the reduced mass the stretch of a bond to one of its atoms is too low, by up to about half where that atom is much the lighter. Reactants and products are each at their lowest found, and apart, from runs that aren't among those timed here. Atoms count as bonded within 1.22 times the sum of their covalent radii plus 0.1 Å, and hollows of different stacking aren't told apart.", "search": "The learned potential PET-MAD began 18 scans and 40 guesses with the bonds half made, and refined the lowest, which it also tried at 24 other places. Another learned potential climbed from 32 copies of the lowest tops. DFT tried 2 of the lowest paths, and a lower one may exist. Moves between sites and conformers are taken to be faster than the step. One calculator jumped between all these structures, which is the likely cause of any warning on its trajectory's energy.", "known_errors": ["Against 15 barriers of small molecules on Ru, Rh, Ir and NiAl, derived from measurements (three are those of functionals that match molecular beams, one of them RPBE), the mean absolute error was 0.41 eV (46% of the mean size) in rev-vdW-DF2, 0.50 (55%) in r²SCAN+rVV10, 0.35 (39%) in optB88-vdW and 0.16 (18%) in RPBE. On average rev-vdW-DF2 put the 7 from the gas 0.56 eV (77%) too low, the 5 splittings on the surface 0.29 eV (31%) too low and the 3 recombinations 0.28 eV (22%) too high. In rev-vdW-DF2, 29 differences between them of over 0.2 eV (0.87 on average) were 58% off, and 86% had the right sign. So rev-vdW-DF2 missed our pass mark (0.2 eV and 25%, with differences under 50% off and 85% right in sign). RPBE met it. Trends between faces are barely tested. No measured case had a halogen, a precursor or a large ligand, or was on Mo or a silicide.", "A random 162 steps were searched again on PET-MAD alone, about three times as hard and from another seed. In rev-vdW-DF2 its top was over 0.1 eV lower (about 14% of a typical barrier) in 24, and that much higher in 11. Only 10 of the lower ones were converged saddles that lead to the products, and those were at most 0.5 eV lower.", "As a test of the program alone, VASP made r²SCAN+rVV10 single points on the same structures for 1099 steps of smaller fragments without spin. Its barriers differed from our DFT code's by a mean 0.004 eV (0.6% of their mean size), and by at most 0.03."], "outcome": "The top is a saddle that was converged on DFT's forces, with a negative curvature along its mode. DFT relaxations from its two sides gave the structures before and after it. Those could stop at 0.05 eV/Å, so either may be a shelf and no true minimum.", "top_above_the_reactants_eV": {"rev-vdW-DF2": 0.93, "r²SCAN+rVV10": 0.98, "optB88-vdW": 0.99, "RPBE": 1.09, "range": "0.16 eV, 16% of their mean size (0.06 eV without RPBE)"}, "reaction_energy_eV": {"rev-vdW-DF2": 0.32, "r²SCAN+rVV10": 0.37, "optB88-vdW": 0.35, "RPBE": 0.33, "range": "0.05 eV, 15% of their mean size (0.05 eV without RPBE)", "signs": "agree"}, "rates": {"about": "By transition-state theory, at kT/h over the highest in free energy of the top and the two sides, with no tunnelling, diffusion or count of equivalent paths. Where two fragments meet, a constant is per site, and is to be multiplied by both coverages. The adsorbate's atoms vibrate harmonically on a rigid slab, with imaginary modes and those under 50 cm⁻¹ raised to that, which understates the entropy of what is loosely bound.", "°C": [200, 300, 400], "forward": {"rev-vdW-DF2_zero_point_change_to_the_top_eV": -0.03, "rev-vdW-DF2_prefactor_over_the_top_at_300_°C_per_s": "1.2e+12", "log10_rate_constant_per_s": {"rev-vdW-DF2": [2.5, 4.2, 5.4], "r²SCAN+rVV10": [1.9, 3.7, 5.0], "optB88-vdW": [1.8, 3.6, 4.9], "RPBE": [0.8, 2.8, 4.2], "range": [1.7, 1.4, 1.2], "range_without_RPBE": [0.7, 0.6, 0.5]}}, "backward": {"rev-vdW-DF2_zero_point_change_to_the_top_eV": -0.01, "rev-vdW-DF2_prefactor_over_the_top_at_300_°C_per_s": "1.8e+12", "log10_rate_constant_per_s": {"rev-vdW-DF2": [5.9, 7.0, 7.8], "r²SCAN+rVV10": [5.8, 6.9, 7.7], "optB88-vdW": [5.4, 6.6, 7.5], "RPBE": [4.3, 5.7, 6.7], "range": [1.6, 1.3, 1.1], "range_without_RPBE": [0.5, 0.4, 0.3]}}}, "in_rev-vdW-DF2": {"apart": {"SiF2CH3*": "Si to 1 Si", "SiFCH3*": "Si to 1 Ni and 2 Si", "F*": "F to 1 Si"}, "along_the_path": {"before": {"eV_against_the_top_on_the_structures_mesh": -0.91, "parting_Si5–F7_Å": 1.61, "bonded": "Si to 1 Si"}, "top": {"eV_against_the_top_on_the_structures_mesh": 0.0, "parting_Si5–F7_Å": 1.88, "bonded": "Si to 1 Ni and 1 Si; F to 1 Si"}, "after": {"eV_against_the_top_on_the_structures_mesh": -0.44, "parting_Si5–F7_Å": 3.15, "bonded": "Si to 1 Ni and 1 Si; F to 1 Si"}}, "at_the_top": {"bonds_to_the_slab_Å": {"Si5–Si(s)": [2.37], "Si5–Ni(s)": [2.6], "F7–Si(s)": [1.89]}, "own_bonds_Å": {"C1–H2": 1.1, "C1–H3": 1.1, "C1–H4": 1.1, "C1–Si5": 1.86, "Si5–F6": 1.62, "Si5–F7": 1.88}, "bader_charge_e": -0.34, "bader_charges_e": {"C1": -0.74, "H2": 0.04, "H3": 0.03, "H4": 0.04, "Si5": 2.05, "F6": -0.86, "F7": -0.9}, "work_function_eV": {"clean": 4.74, "with_it": 4.6}, "d_band_centre_of_the_bonded_atoms_when_clean_eV": -2.67, "largest_move_of_a_slab_atom_Å": 0.05, "wavenumbers_cm-1": "73i 61 71 118 142 148 173 215 300 335 410 687 751 775 815 1240 1390 1397 2942 3019 3031", "structure_Å": "C1 0.00 0.00 3.01; H2 0.44 -0.47 3.91; H3 0.72 0.73 2.61; H4 -0.92 0.53 3.30; Si5 -0.34 -1.34 1.77; F6 -0.34 -2.77 2.55; F7 -2.22 -1.43 1.78; Ni(s) -0.79 -0.66 -0.71; Si(s) 1.20 -1.79 0.03; Si(s) -2.71 -1.75 -0.01"}}, "run_times": ["a search for a fragment's poses with the learned potential PET-MAD (115 atoms): 1,303 s on 16 vCPUs (Intel Xeon).", "a search for a step's saddles with the learned potential PET-MAD (115 atoms): 2,721 s on 16 vCPUs (AMD EPYC).", "rev-vdW-DF2 search for a saddle and its ends in our DFT code, with the learned potential PET-MAD choosing the steps, 2 runs (115 atoms): 658 to 1,283 s each on 16 vCPUs (AMD EPYC, Intel Xeon).", "rev-vdW-DF2 relaxation of a slab in our DFT code (108 atoms): 33 s on 16 vCPUs (AMD EPYC).", "rev-vdW-DF2 single point on a slab in our DFT code, with a search for lower electronic states, 3 runs (108 to 115 atoms): 26 to 342 s each on 16 vCPUs (AMD EPYC).", "r²SCAN+rVV10 single point on a slab in our DFT code, with a search for lower electronic states, 2 runs (108 to 115 atoms): 128 to 269 s each on 16 vCPUs (AMD EPYC, Intel Xeon).", "optB88-vdW single point on a slab in our DFT code, with a search for lower electronic states, 2 runs (108 to 115 atoms): 47 to 55 s each on 16 vCPUs (AMD EPYC).", "RPBE single point on a slab in our DFT code, with a search for lower electronic states, 2 runs (108 to 115 atoms): 45 to 56 s each on 16 vCPUs (AMD EPYC).", "searches for saddles and their ends with a learned potential, and not DFT (115 atoms): 23 s on one shared H100.", "rev-vdW-DF2 force constants of an adsorbate by finite differences in our DFT code, 2 runs (115 atoms): 512 to 791 s each on 16 vCPUs (AMD EPYC, Intel Xeon)."]}